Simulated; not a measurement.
{"formula": "Hf7ZrO16", "space_group": "I-4m2", "property": "core-level shift in X-ray photoemission", "of": {"line": "Hf 4f", "reference": "hafnium, in space group 194"}, "method": {"name": "r²SCAN without spin–orbit coupling, with a core electron taken out of one atom in a supercell of 96 atoms, and the valence electrons relaxed (ΔSCF). Our own script subtracts the reference crystal's result", "program": "VASP 6.6.1, with our DFT code and pydefect 0.10.1 for a charged supercell's images", "known_error": "In our tests on 16 lines of oxides with a gap, 11 shifts were 0.4 to 1.5 eV above the measured ones, by 1.1 on average, and the others, which were Ti's and those of the narrow-gap Bi₂O₂Se, were up to 0.8 below them."}, "notes": ["The hole leaves the supercell charged. The screening part includes a correction of +0.42 eV for its periodic images, with the electrons' permittivity of 4.4 to 4.9 that our DFT code gives in r²SCAN.", "Counted from the valence band's top, as the known error's measurements of such crystals are too, a shift tells as much of that top as of the atom's charge. Counted from the Fermi level, as most spectra are, the line would lie higher by up to that top's real distance from the conduction band. The top is r²SCAN's, whose error differs between kinds of state, so a small shift between two crystals with unlike tops may be the functional's.", "The sites of Hf are numbered as the structure lists them, and a value without a site is the mean over its atoms.", "A positive shift is a higher binding energy than the reference's. The initial-state part is from the level's depth in the ground state, and the screening part is positive where the hole is screened less well than in the reference. Satellites, vibrations and surfaces are left out.", "The level's depth is from the crystal's own cell, and the screening part from two runs of the supercell with the same settings, with the hole and without. There the hole's atom is a species of its own, and the others may have softer PAW files.", "The reference was calculated at its measured structure.", "The remaining notes are on the crystal's structure and ground state.", "The gap in r²SCAN is typically 20 to 30% too narrow, by our tests."], "structure": {"cell": {"a": 7.16, "c": 10.412}, "sites": [["Hf", "2a", 0, 0, 0], ["Hf", "4f", 0, 0.5, 0.0005], ["Hf", "8h", 0.2501, 0.7501, 0.25], ["Zr", "2b", 0, 0, 0.5], ["O", "8i", 0.2484, 0, 0.152], ["O", "8i", 0.2504, 0, 0.9021], ["O", "8i", 0.2503, 0, 0.6521], ["O", "8i", 0.2515, 0, 0.4013]], "relaxed_in": "r²SCAN", "starting_structure": "an ordered model of a disordered alloy, made by putting other elements into a structure from the Materials Project or the Crystallography Open Database and relaxing it with the learned potential PET-OMat"}, "values": {"binding_energy_from_the_valence_band_top_eV": 14.16, "binding_energy_shift_eV": -0.04, "initial_state_part_eV": -1.93, "screening_part_eV": 1.89, "binding_energy_from_the_valence_band_top_by_site_eV": {"Hf1": 14.16, "Hf2": 14.15, "Hf3": 14.17}, "binding_energy_shift_by_site_eV": {"Hf1": -0.04, "Hf2": -0.05, "Hf3": -0.03}, "initial_state_part_by_site_eV": {"Hf1": -1.93, "Hf2": -1.94, "Hf3": -1.92}, "screening_part_by_site_eV": {"Hf1": 1.89, "Hf2": 1.89, "Hf3": 1.89}, "counted_from": "the valence band's top", "reference_counted_from": "the Fermi level"}, "ground_state": {"method": "r²SCAN", "program": "our DFT code", "energy_above_hull_meV_per_atom": 45, "magnetic_order": "none"}, "run_times": {"this_property": ["Our DFT code, r²SCAN DFPT permittivity and Born charges with their ground state (24 atoms, 75 k-points, further k-points of its own for the field's response): 19 s on 16 vCPUs (AMD EPYC).", "pydefect, image-charge correction: 1 s on 4 vCPUs (Intel Xeon).", "Its runs, timed or not, include those on its reference."]}}